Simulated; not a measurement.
{"formula": "EuAl2Ge", "space_group": "Pnma", "property": "altermagnetism and spin splitting", "method": {"name": "r²SCAN", "program": "dft", "known_error": "Its classing of a given order agreed with a second analysis for all 137 antiferromagnets in our tests, so it is as sure as the calculated order and structure."}, "notes": ["These values belong to the calculated collinear order, which may well not be the real one, and another order would have others.", "The remaining notes are on the crystal's structure and ground state.", "r²SCAN puts Eu's filled 4f levels too high, which narrows the gap of a compound of divalent Eu or closes it, and its volume can be 5% too small.", "r²SCAN can choose the wrong magnetic order in a metal."], "caution": "The crystal's structure or ground state is in some doubt; see the notes after the results.", "values": {"is_altermagnet": false, "largest_spin_moment_within_a_sphere_μB": 6.82, "best_other_order_less_best_altermagnet_meV_per_magnetic_atom": -8.3}, "structure": {"cell": {"a": 7.215, "b": 4.284, "c": 11.174}, "sites": [["Eu", "4c", 0.1458, 0.25, 0.1401], ["Al", "4c", 0.0273, 0.25, 0.6569], ["Al", "4c", 0.1496, 0.25, 0.4373], ["Ge", "4c", 0.1728, 0.25, 0.8593]], "relaxed_in": "r²SCAN", "starting_structure": "a calculated one from the Materials Project"}, "ground_state": {"method": "r²SCAN", "program": "dft", "energy_above_hull_meV_per_atom": 0, "magnetic_order": "antiferromagnetic", "kind_of_order_is_decided_in_this_method": false}, "notes_on_the_results": {"notes": ["In the calculated order, spins are parallel out to 4.34 Å, and opposed in half of the Eu–Eu pairs at 4.36 Å and in half at 6.12 Å. The real crystal's pattern can be another.", "It isn't an altermagnet, since a translation takes one spin's atoms to the other's, which makes the two spins' bands the same at every k-point. Of the orders that were searched, the best altermagnet lies 8.3 meV per Eu higher. That compares the best order of each sort on the structure and k-points of the search's rougher runs, and so leaves out what each gains by relaxing.", "The remaining notes are on the crystal's structure and ground state.", "The magnetic order is undecided, since the lowest states are too close to rank with confidence."]}}